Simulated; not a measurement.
{"formula": "Rb2NaMgBr5", "space_group": "Cmc2_1", "property": "orbital make-up of the electronic states", "method": {"name": "r²SCAN+rVV10, with Löwdin's projections of the states", "program": "our DFT code", "known_error": "In our tests on 61 crystals, our DFT code and VASP agreed within 0.05 eV on a centre and 1 point on a share nine times in ten, but another choice of orbitals often changes a share by 10 to 60% of itself, and typically moves a centre by 0.1 eV, or by 0.3 for an early metal's d and 0.7 for a metal's p."}, "notes": ["Our DFT code projects the states on free atoms' orbitals, made orthogonal by Löwdin's method, and our own script averages over energy, so counts and shares are approximate.", "A shell's centre is the mean energy of the middle 80% of its filled states, over all its element's atoms, and its marks are the means around their 10% and 90% points. Its count includes its share of the bonds, so a formally empty shell has one too.", "Energies are from the valence-band top, and states are counted down to −17 eV. A shell may have gaps between its marks, so its centre is a mean and needn't be a level. Weight in a distant band can pull a mark far out, and the centre too.", "The shares of the highest filled and the lowest empty state are means over any states that are degenerate with them. Those within 0.3 eV can differ, since a flatter band nearby can outweigh that state.", "These states are calculated without spin–orbit coupling, which would split Br 4p and Rb 4p.", "The remaining notes are on the crystal's structure and ground state.", "The gap of a halide in r²SCAN+rVV10 is typically 25 to 35% too narrow, by our tests."], "caution": "Some of these results are doubtful; see the notes after them.", "structure": {"cell": {"a": 4.212, "b": 18.549, "c": 14.791}, "sites": [["Rb", "4a", 0, 0.0952, 0], ["Rb", "4a", 0, 0.1444, 0.3702], ["Na", "4a", 0, 0.4649, 0.2151], ["Mg", "4a", 0, 0.2138, 0.6477], ["Br", "4a", 0, 0.0745, 0.6047], ["Br", "4a", 0, 0.2719, 0.0245], ["Br", "4a", 0, 0.3086, 0.267], ["Br", "4a", 0, 0.3549, 0.6767], ["Br", "4a", 0, 0.4925, 0.8896]], "relaxed_in": "r²SCAN+rVV10", "starting_structure": "a calculated one from the Alexandria database"}, "values": {"filled_shells": {"Rb 4p": {"electrons_per_atom": 6.0, "centre_eV": -9.06, "lower_mark_eV": -9.2, "upper_mark_eV": -8.9}, "Br 4p": {"electrons_per_atom": 5.7, "centre_eV": -1.11, "lower_mark_eV": -2.4, "upper_mark_eV": -0.3}}, "shares_within_0.3_eV_of_the_valence_band_top_percent": {"Br 4p": 98, "the rest": 2}, "shares_within_0.3_eV_of_the_conduction_band_bottom_percent": {"Br 4p": 5, "the rest": 95}, "shares_of_the_highest_filled_state_percent": {"Br 4p": 99, "the rest": 1}, "shares_of_the_lowest_empty_state_percent": {"Br 4p": 3, "the rest": 97}}, "ground_state": {"method": "r²SCAN+rVV10", "program": "our DFT code", "energy_above_hull_meV_per_atom": 58, "magnetic_order": "none"}, "notes_on_the_results": {"notes": ["The highest energy at which Rb 4p holds most of the states is −8.90 eV, and the next band begins 5.65 eV above that.", "The rest of the states lies in shells that aren't named, such as most elements' outer s, or in no orbital, as between the atoms. At the conduction-band bottom it is so large that the named shells are a poor description. Most metals' empty p shells aren't projected on, so their neighbours' counts and shares take in part of that weight.", "The remaining notes are on the crystal's structure and ground state.", "The crystal's relaxation moved far from the starting structure."]}, "run_times": {"this_property": ["Our DFT code, r²SCAN+rVV10 single point with density of states (18 atoms, 108 k-points, 784-point k-mesh for the density of states): 3.1 min on 16 vCPUs (Intel Xeon)."]}}